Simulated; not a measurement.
{"formula": "Au3In", "space_group": "Pmmn", "property": "Bader charges", "method": {"name": "r²SCAN, with Bader's analysis of the density", "program": "our DFT code", "known_error": "In our tests on over 100 crystals, our DFT code's and VASP's mean charges of an element differed by 0.01 e in the median, and by about 0.3 e at most, in perchlorates, where our DFT code's match a calculation with all the electrons."}, "notes": ["A Bader charge is not an oxidation state: in a salt it's usually smaller, and in an alloy it also counts how the atoms share the space.", "Our own script averages the atoms' charges, and gives any maximum of the density on a bond between two like atoms of a non-metal or metalloid to those atoms.", "Electrons between the atoms, as in an electride, count as an atom's unless the density has a maximum there.", "The values leave out spin–orbit coupling."], "caution": "The crystal's structure or ground state is in some doubt; see the notes after the results.", "values": {"mean_charges_e": {"Au": -0.31, "In": 0.94}, "mean_basin_volumes_Å3": {"Au": 19.4, "In": 15.3}}, "structure": {"origin_choice": 2, "cell": {"a": 4.729, "b": 6.001, "c": 5.186}, "sites": [["Au", "2a", 0.25, 0.25, 0.1626], ["Au", "4e", 0.25, 0.0017, 0.6658], ["In", "2b", 0.25, 0.75, 0.1702]], "relaxed_in": "r²SCAN", "starting_structure": "a measured one from the Crystallography Open Database"}, "ground_state": {"method": "r²SCAN", "program": "our DFT code", "energy_above_hull_meV_per_atom": 1, "magnetic_order": "none"}, "notes_on_the_results": {"notes": ["The remaining notes are on the crystal's structure and ground state.", "Learned potentials relaxed some other structures of this formula and put them higher, and DFT didn't calculate them, so one may still be lower."]}, "run_times": {"this_property": ["Our DFT code, r²SCAN single point with Bader charges (8 atoms, 588 k-points): 22 s on 4 vCPUs (AMD EPYC)."]}}